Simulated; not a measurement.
{"formula": "Li3PuS4", "space_group": "P2/c", "property": "electric field gradients and quadrupole couplings", "method": {"name": "r²SCAN", "program": "dft", "known_error": "In our tests on 74 crystals, none a known magnet or with a U, 83 quadrupole couplings lay typically 10% from the measured ones, but small ones can be far off, and in four salts with nearly degenerate d orbitals Fe's Mössbauer splittings were mostly 1.6 to 3 times too large."}, "notes": ["The gradients are for atoms at rest. Vzz is the tensor's principal value of largest size. A coupling is the size of eQVzz/h, for the isotope's tabulated quadrupole moment Q (Stone, IAEA, INDC(NDS)-0833, 2021). A site's number counts its element's sites in the structure's order.", "Spin–orbit coupling is left out, which can move the gradients at and beside Pu. In our tests it moved some heavy elements' by next to nothing, and Bi's in Bi₂Se₃ by over half.", "The remaining notes are on the crystal's structure and ground state.", "A partly filled 5f shell has several states in r²SCAN, and a calculation can end in one that is up to 0.1 eV per atom above the lowest, with another gap and another ranking of the magnetic orders.", "r²SCAN puts the filled 5f levels of plutonium too high and the empty ones too low, so the real gap may be much wider than r²SCAN's.", "r²SCAN can choose the wrong magnetic order, or give one to a crystal that really has none."], "caution": "Some of these results are doubtful; see the notes after them.", "structure": {"cell": {"a": 6.478, "b": 7.5, "c": 6.642, "beta": 110.69}, "sites": [["Li", "2e", 0, 0.1099, 0.25], ["Li", "2e", 0, 0.6424, 0.25], ["Li", "2f", 0.5, 0.8836, 0.25], ["Pu", "2f", 0.5, 0.3616, 0.25], ["S", "4g", 0.2468, 0.1266, 0.0152], ["S", "4g", 0.2591, 0.3859, 0.4991]], "relaxed_in": "r²SCAN", "starting_structure": "a calculated one from the Alexandria database"}, "values": {"sites": {"Li1": {"Vzz_1e21_V_per_m2": -0.089, "asymmetry": 0.09, "Vzz_axis": "towards a neighbouring S", "isotope": "7Li", "quadrupole_coupling_size_MHz": 0.086, "highest_NQR_line_MHz": 0.043}, "Li2": {"Vzz_1e21_V_per_m2": 0.082, "asymmetry": 0.27, "Vzz_axis": "towards a neighbouring S", "isotope": "7Li", "quadrupole_coupling_size_MHz": 0.079, "highest_NQR_line_MHz": 0.04}, "Li3": {"Vzz_1e21_V_per_m2": 0.04, "asymmetry": 0.07, "Vzz_axis": "towards a neighbouring S", "isotope": "7Li", "quadrupole_coupling_size_MHz": 0.039, "highest_NQR_line_MHz": 0.019}, "Pu": {"Vzz_1e21_V_per_m2": null}, "S1": {"Vzz_1e21_V_per_m2": 2.71, "asymmetry": 0.61, "isotope": "33S", "quadrupole_coupling_size_MHz": 4.54, "highest_NQR_line_MHz": 2.41}, "S2": {"Vzz_1e21_V_per_m2": 2.76, "asymmetry": 0.82, "isotope": "33S", "quadrupole_coupling_size_MHz": 4.63, "highest_NQR_line_MHz": 2.56}}}, "ground_state": {"method": "r²SCAN", "program": "dft", "energy_above_hull_meV_per_atom": 88, "magnetic_order": "antiferromagnetic"}, "notes_on_the_results": {"notes": ["In 10²¹ V/m², Vzz comes out as −5.38 (asymmetry 0.63) at Pu. That isn't given as a value, since the f shell may be partly filled, and this calculation can't be relied on for which of its orbitals are filled.", "The gradients are those of the magnetic state, whose order, uneven filling of the orbitals or slight distortion can give a site a gradient or an asymmetry that the structure's symmetry forbids. Where it makes a site's atoms differ, the largest is given. Vzz runs from −0.089 to −0.084 at Li1, from +0.079 to +0.082 at Li2, from +0.038 to +0.040 at Li3, from −5.38 to −3.91 at Pu, from +2.16 to +2.71 at S1 and from +2.53 to +2.76 at S2. An NQR line leaves out the hyperfine field of that order, which would split it.", "Where the asymmetry is near 1, Vzz's sign and axis say little.", "The remaining notes are on the crystal's structure and ground state.", "The ground state's moments on plutonium are the spins alone, without the orbital moments that spin–orbit coupling brings. The real moments on plutonium, and their order, may be quite different, or they may vanish.", "In its magnetic order, a distortion shifts atoms by up to 0.01 Å, which is averaged out in the structure that is given.", "The ground state's band edges weren't searched for again with spin–orbit coupling, so its gap with that may be too wide."]}, "run_times": {"this_property": ["r²SCAN single point with electric field gradients (64 atoms, 48 k-points, spin-polarised): 40 min on 32 vCPUs (Intel Xeon)."]}}